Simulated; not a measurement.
{"formula": "Cs2ZrSe3", "space_group": "Cmcm", "property": "lattice thermal conductivity", "of": {"temperature_K": 600}, "method": {"name": "the phonons' Boltzmann equation with three-phonon, four-phonon and isotope scattering, and wave-like tunnelling between branches, on forces from r²SCAN+rVV10", "program": "The DFT code, phono3py 4.13 and FourPhonon 1.3, with our own scripts for the force constants", "known_error": "In our tests near 300 K, some in PBEsol, crystals that were too anharmonic for this method or had imaginary modes came out at 0.3 to 4 times the measured value."}, "notes": ["The crystal is taken as perfectly ordered, and any mixing of its elements on one kind of site, as in a solid solution, would usually lower the conductivity, and greatly if their masses differ widely.", "An element's sites are numbered in the order in which the structure lists them.", "Wavevectors q are in the reciprocal axes of the conventional cell.", "The remaining notes are on the crystal's structure and ground state.", "The gap in r²SCAN+rVV10 is typically 20 to 30% too narrow, by our tests."], "caution": "Some of these results are doubtful; see the notes after them.", "values": {"conductivity_W_per_m_K": null}, "structure": {"cell": {"a": 13.004, "b": 9.535, "c": 7.125}, "sites": [["Cs", "8g", 0.1539, 0.1642, 0.25], ["Zr", "4c", 0, 0.5821, 0.25], ["Se", "4c", 0, 0.8426, 0.25], ["Se", "8e", 0.3612, 0, 0]], "relaxed_in": "r²SCAN+rVV10", "starting_structure": "a calculated one from the Materials Project"}, "ground_state": {"method": "r²SCAN+rVV10", "program": "dft", "energy_above_hull_meV_per_atom": 0, "magnetic_order": "none"}, "notes_on_the_results": {"notes": ["The conductivity isn't settled, since in displacements as large as thermal motion's at 600 K the cubic forces are 30.4% of the harmonic ones, and we trust force constants of the lattice at rest only up to 30%. The fitted force constants give no imaginary phonon.", "Its phonons' widths are on average 18.2% of their frequencies, counting none as over 100%, where we trust this perturbation theory only up to 8%. Without four-phonon scattering, whose calculated rates are unsure once they are so high, the mean width would be 9.4%. The solution itself came to 0.32 W/(m K), as a mean over directions. That and the figures below may be far off, and count as no values. In our tests, crystals that were too anharmonic mostly came out at 0.4 to 0.9 times their measured conductivities, but CuI at 4 times. The force constants were fitted to the forces in 118 randomly displaced supercells, with Born charges found by perturbation theory with r²SCAN.", "By direction, the solution came to 0.18 W/(m K) along a, 0.23 along b and 0.56 along c.", "The heat capacity is 1.12 MJ/(m³ K). In displacements as large as classical thermal motion's, the cubic forces are 30% of the harmonic ones. The strongest bonds set that figure, which says little of a loosely held atom. Over all the modes, most of which carry little heat, the phonons' widths are on average 18.2% of their frequencies, and would be 9.4% without four-phonon scattering. Four-phonon collisions make 32% of the scattering of those that carry the heat.", "Half of the heat is carried by phonons below 127 cm⁻¹, and nine tenths below 231, in a spectrum that reaches 307 and whose widest gap runs from 131 to 151. Half is carried by free paths of over 1.3 nm, in modes that hold 3.0% of the heat capacity. Half is carried by phonons that are faster than 1.7 km/s, and half by those that live longer than 0.57 ps. These medians follow whichever modes still carry the heat, so more scattering can raise them. Those figures are of the mean over directions. In the worst one, half of the heat is carried by modes that hold 0.35% of the heat capacity, and the carriers' velocities have a median component that way of 1.2 km/s, and their lifetimes a median of 0.94 ps. In the best, those are 2.9%, 1.9 km/s and 0.55 ps.", "By frequency, in steps of 50 cm⁻¹ from zero, the shares of the heat are 29, 12, 9, 21, 23 and 5%. By branch, counted from the lowest at each wavevector, the first 6 carry 7, 11, 6, 1, 1 and 1%, and the other 30 together 73%.", "These are the 8 modes with the largest shares of the heat on this mesh of 770 wavevectors, each with its number of equivalent wavevectors, its frequency, speed and lifetime, and their joint share: branch 29 at q = (1/5, 1/7, 1/11), ×8, 196 cm⁻¹, 8.4 km/s, 0.55 ps, 2.1%; branch 2 at q = (1/5, 0, 1/11), ×4, 12 cm⁻¹, 1.7 km/s, 15 ps, 1.8%; branch 30 at q = (0, 1/7, 1/11), ×4, 206 cm⁻¹, 10 km/s, 0.63 ps, 1.8%; branch 30 at q = (1/5, 0, 1/11), ×4, 207 cm⁻¹, 10 km/s, 0.58 ps, 1.6%; branch 2 at q = (0, 0, 1/11), ×2, 8 cm⁻¹, 1.7 km/s, 19 ps, 1.1%; branch 2 at q = (1/5, 1/7, 1/11), ×8, 14 cm⁻¹, 1.6 km/s, 5.3 ps, 1.0%; branch 29 at q = (1/5, 2/7, 1/11), ×8, 186 cm⁻¹, 5.5 km/s, 0.58 ps, 1.0%; branch 30 at q = (1/5, 2/7, 2/11), ×8, 208 cm⁻¹, 5.1 km/s, 0.65 ps, 0.9%. The modes nearest Γ also stand for the longer waves that the mesh misses, so their shares, and those of the lowest frequencies, depend on the mesh. The four-phonon rates are sampled at random, so the lifetime and share of a mode that is scattered mostly that way can be far off.", "It would be 37% higher without four-phonon scattering, 1% higher with one isotope of each element, and 1% lower by relaxation times, which treat every collision as resisting the flow. Tunnelling between modes gives 39% of it, or 0.13 W/(m K), which is left out of the shares of the heat above. Our own correction for the longest sound waves, which phono3py's mesh samples poorly, gives 3% of the conductivity. In grains of 100 nm, whose walls scatter every phonon, it is 0.32 W/(m K), or 100% as much. That includes 0.13 W/(m K) of tunnelling, which was calculated again with the walls' scattering added to the modes' widths. Of the heat in those grains, tunnelling aside, half is carried below 155 cm⁻¹ and nine tenths below 232, and the lowest three branches carry 22%. With tunnelling, the conductivity within such a grain is 0.18 W/(m K) along a, 0.22 along b and 0.55 along c. Tunnelling isn't calculated again for the mean values without four-phonon scattering and with one isotope of each element, but is held at 0.13 W/(m K).", "By the fitted force constants, the lowest optical mode at Γ is 32 cm⁻¹, moving the atoms mostly along c, with 75% of its kinetic energy on Cs and 25% on Se (25% on Se2); and the lowest mode of the waves that double the cell, at q = (1/2, 1/2, 0), is 13 cm⁻¹, with 59% of its kinetic energy on Se (40% on Se1 and 20% on Se2) and 39% on Cs. Under 40 cm⁻¹ the fit can be off by tens of cm⁻¹, and can hide a weak instability. A mode can be low because its atoms are heavy, so these shares needn't show which atom is held most loosely.", "At 600 K its phonons are strongly damped. Heat then also shifts their frequencies, which is left out, and can change the value by a third or more.", "A separate calculation of its harmonic spectrum, by frozen waves, found no imaginary mode at its own wavevectors."]}, "run_times": {"this_property": ["Drawing of randomly displaced supercells: 2 s on 4 vCPUs (AMD EPYC).", "r²SCAN+rVV10 single point, 122 runs: from 8 s (36 atoms, 4 k-points) to 55 s (60 atoms, 12 k-points) on 16 vCPUs (AMD EPYC), summing to 43 min.", "r²SCAN DFPT permittivity and Born charges with their ground state (12 atoms, 36 k-points, 6×6×6 k-mesh for the density and further k-points of its own for the field's response): 98 s on 16 vCPUs (AMD EPYC).", "phono3py and FourPhonon, phonon Boltzmann transport with three-phonon scattering and randomly sampled four-phonon processes, after a fit of force constants to given forces (12 atoms, 770 three-phonon q-points): 4.3 min on 16 vCPUs (AMD EPYC).", "Together these used 13 vCPU-hours."]}}